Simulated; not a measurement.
{"formula": "Ba4BiAsBr2", "space_group": "P2/m", "property": "spin–orbit splittings at the band edges", "method": {"name": "r²SCAN with spin–orbit coupling", "program": "dft", "known_error": "In our tests on 11 semiconductors with no atom heavier than tellurium, r²SCAN's split-off energies were typically 5% under the measured ones (in Carrier and Wei, arXiv:cond-mat/0403409), while its gaps are usually too narrow, and its spin splittings have had only one test against measurement (Sakano et al., arXiv:1205.3005)."}, "notes": ["The bands, and so the gap, were made self-consistent with spin–orbit coupling, with no atom moved.", "The crystal has an inversion, which with time reversal keeps every level twofold, so no band's spins are split.", "The remaining notes are on the crystal's structure and ground state.", "The ground state's two gaps alone don't show whether spin–orbit coupling has inverted the bands.", "Without spin–orbit coupling, the gap in r²SCAN+rVV10 of a compound of Pb, Bi or Po can be far wider than the real one, as it is in PbTe and Bi₂Te₃.", "With spin–orbit coupling a gap in r²SCAN+rVV10 is usually too narrow, unless the bands are inverted, so it needn't be nearer the real one than the gap without."], "caution": "Some of these results are doubtful; see the notes after them.", "values": {"r²SCAN_gap_without_the_coupling_eV": 0.97, "r²SCAN_gap_with_the_coupling_eV": 0.68, "valence_top_at": "Γ", "conduction_bottom_at": "Γ", "valence_spin_splitting_meV": 0, "valence_spin_splitting_coefficient_α_eV_Å": 0, "conduction_spin_splitting_meV": 0, "conduction_spin_splitting_coefficient_α_eV_Å": 0}, "structure": {"cell": {"a": 8.231, "b": 4.901, "c": 8.514, "beta": 110.2}, "sites": [["Ba", "2m", 0.2268, 0, 0.7321], ["Ba", "2n", 0.2318, 0.5, 0.2563], ["Bi", "1a", 0, 0, 0], ["As", "1f", 0, 0.5, 0.5], ["Br", "1e", 0.5, 0.5, 0], ["Br", "1g", 0.5, 0, 0.5]], "relaxed_in": "r²SCAN+rVV10", "starting_structure": "a calculated one from the Alexandria database"}, "ground_state": {"method": "r²SCAN+rVV10", "program": "dft", "energy_above_hull_meV_per_atom": 38, "magnetic_order": "none"}, "notes_on_the_results": {"notes": ["In so narrow a gap the coupling may have inverted the bands, which this calculation doesn't check.", "Without the coupling, the valence edge at Γ has three levels within 426 meV. With it, the second pair of levels there lies 356 meV lower than the first, and the third 800 meV lower. The closest fit to one threefold level has a split-off energy of 546 meV. That doesn't count as a value, since levels so far apart may be unrelated, and fit by chance.", "Without the coupling, the conduction edge isn't a threefold level that lies clear of the other bands, so it gets no split-off energy."]}, "run_times": {"this_property": ["r²SCAN single point, 2 runs (8 atoms): 12 s (32 k-points) and 18 s (120 k-points) on 4 vCPUs (Intel Xeon).", "r²SCAN single point with band energies (8 atoms, 80 k-points, bands at 146 k-points): 10 s on 16 vCPUs (Intel Xeon).", "r²SCAN single point with band energies (8 atoms, 80 k-points, bands at 11 k-points): 20 s on 4 vCPUs (Intel Xeon).", "r²SCAN+SOC single point with band energies (8 atoms, 54 k-points, with a search for the band edges over many further k-points): 18 s on 16 vCPUs (Intel Xeon).", "Together these used 11 vCPU-minutes."]}}